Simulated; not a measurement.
{"formula": "Sc2ZnSe", "space_group": "Cmcm", "property": "plasma frequency and Fermi velocity", "method": {"name": "r²SCAN", "program": "The DFT code and BoltzTraP2 26.3.1", "known_error": "In our tests on 28 metals, its plasma frequencies missed the measured ones by 13% in the median and were mostly too high, most of all in the magnets Fe and FeSn, at 1.7 and 2.6 times the measured."}, "notes": ["BoltzTraP2 interpolated the bands from 258 irreducible k-points. The sums over the Fermi surface are at 300 K, without spin–orbit coupling. The plasma frequency is Drude's, unscreened. All electrons are taken to have one mean free path λ, which isn't calculated. Correlations that make electrons heavier are left out."], "structure": {"cell": {"a": 3.811, "b": 21.263, "c": 3.92}, "sites": [["Sc", "4c", 0, 0.0673, 0.25], ["Sc", "4c", 0, 0.3233, 0.25], ["Zn", "4c", 0, 0.4599, 0.25], ["Se", "4c", 0, 0.1929, 0.25]], "relaxed_in": "r²SCAN", "starting_structure": "a calculated one from the Alexandria database"}, "values": {"plasma_frequency_eV": 3.21, "rms_fermi_velocity_1e5_m_per_s": 3.47, "resistivity_times_mean_free_path_1e-16_ohm_m2": 18.4, "lowest_plasma_frequency_eV": 2.8, "highest_plasma_frequency_eV": 3.42, "resistivity_times_mean_free_path_along_best_axis_1e-16_ohm_m2": 16.2, "resistivity_times_mean_free_path_along_worst_axis_1e-16_ohm_m2": 23.6}, "ground_state": {"method": "r²SCAN", "program": "dft", "energy_above_hull_meV_per_atom": 18, "magnetic_order": "none"}, "notes_on_the_results": {"notes": ["The plasma frequency is 3.42 eV along c, 3.38 along a and 2.80 along b, with a root mean square of 3.21. On their own k-mesh, these sums have 0.65 states per eV and atom at the Fermi level.", "The resistivity times λ is 16.2 × 10⁻¹⁶ Ω m² along a, 16.9 along c and 23.6 along b, with a harmonic mean of 18.4."]}, "run_times": {"this_property": ["r²SCAN single point with band energies (8 atoms, 280 k-points, bands at 96 k-points): 18 s on 4 vCPUs (AMD EPYC).", "r²SCAN single point with band energies, 2 runs (8 atoms, 280 k-points): 12 s (bands at 258 k-points) and 16 s (bands at 320 k-points) on 16 vCPUs (AMD EPYC).", "BoltzTraP2, band interpolation and Boltzmann transport, 2 runs (8 atoms, 6 bands): 3 s (96 irreducible k-points) and 4 s (258 irreducible k-points) on 4 vCPUs (Intel Xeon).", "Together these used 9.1 vCPU-minutes."]}}